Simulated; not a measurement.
{"formula": "TlBi2FeO6", "space_group": "P2_1/c", "property": "altermagnetism and spin splitting", "method": {"name": "r²SCAN+U (U = 2.5 eV on Fe)", "program": "dft", "known_error": "Its classing of a given order agreed with a second analysis for all 137 antiferromagnets in our tests, so it is as sure as the calculated order and structure."}, "notes": ["The values leave out spin–orbit coupling.", "The remaining notes are on the crystal's structure and ground state.", "In our tests on oxides, the gap in r²SCAN with a U missed measured ones by 0.5 eV on average, and was about as often too wide as too narrow.", "r²SCAN+U can choose the wrong magnetic order, or give one to a crystal that really has none."], "structure": {"cell": {"a": 5.526, "b": 6.024, "c": 9.703, "beta": 123.8}, "sites": [["Tl", "2a", 0, 0, 0], ["Bi", "4e", 0.2296, 0.0444, 0.7406], ["Fe", "2d", 0.5, 0, 0.5], ["O", "4e", 0.1382, 0.1661, 0.4556], ["O", "4e", 0.2698, 0.7082, 0.4326], ["O", "4e", 0.3931, 0.0518, 0.2655]], "relaxed_in": "r²SCAN+U (U = 2.5 eV on Fe)", "starting_structure": "a calculated one from the Alexandria database"}, "values": {"is_altermagnet": false, "largest_spin_moment_within_a_sphere_μB": 3.98, "best_other_order_less_best_altermagnet_meV_per_magnetic_atom": -0.9}, "ground_state": {"method": "r²SCAN+U", "program": "dft", "energy_above_hull_meV_per_atom": 58, "magnetic_order": "antiferromagnetic"}, "notes_on_the_results": {"notes": ["In the calculated order, spins are opposed in all of the Fe–Fe pairs at 5.53 Å and in half at 5.71 Å. The real crystal's pattern can be another.", "It isn't an altermagnet, since a translation takes one spin's atoms to the other's, which makes the two spins' bands the same at every k-point. Of the orders that were searched, the best altermagnet lies 0.9 meV per Fe higher. That compares the best order of each sort on the structure and k-points of the search's rougher runs, and so leaves out what each gains by relaxing."]}}